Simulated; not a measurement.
{"formula": "Lu2Sc2Si2C", "space_group": "I4/mmm", "property": "relaxed structure and formation energy", "method": {"name": "r²SCAN", "program": "dft", "known_error": "On alloys and other crystals with few anions or none in our tests, it missed measured formation enthalpies by 0.05 eV per atom and volumes by 1.5% on average. Its competing phases and elements may have used any of our builds. Put on one zero, their energies agreed within 0.13 meV per atom in nine of ten, but about one magnetic run in fifty ended in another state."}, "notes": ["A learned potential took the relaxation's first steps, and DFT finished it. No distortion of lower symmetry was looked for, except any that an order of spins or orbitals brings, so the crystal may be unstable against one.", "The hull is built from a list of measured and predicted phases of these elements, in the same method. Most of those were relaxed by a learned potential and then loosely by DFT, which in a few left the potential's cell as it was.", "In our tests the cohesive energies of 22 transition metals missed by 0.4 eV per atom on average, and a compound carries its elements' errors in proportion.", "The states at the Fermi level are averaged over about 0.1 eV.", "Our list of phases has no other structure of this formula, so none was compared."], "structure": {"cell": {"a": 4.343, "c": 14.604}, "sites": [["Lu", "4e", 0, 0, 0.1658], ["Sc", "4c", 0, 0.5, 0], ["Si", "4e", 0, 0, 0.3646], ["C", "2a", 0, 0, 0]], "relaxed_in": "r²SCAN", "before_relaxation": {"source": "a guess, made by putting other elements into another crystal's structure, and relaxing or resizing it with learned potentials", "space_group": "I4/mmm", "cell": {"a": 4.327, "c": 14.55}, "sites": [["Lu", "4e", 0, 0, 0.1674], ["Sc", "4c", 0, 0.5, 0], ["Si", "4e", 0, 0, 0.3636], ["C", "2a", 0, 0, 0]]}}, "values": {"formation_energy_eV_per_atom": -0.826, "energy_above_hull_meV_per_atom": 0, "cohesive_energy_eV_per_atom": 5.64, "band_gap_eV": 0.0, "states_at_fermi_level_per_eV_per_atom": 0.06, "unenhanced_sommerfeld_coefficient_mJ_per_K2_per_mol_of_atoms": 0.15, "density_g_per_cm3": 6.12, "volume_Å3_per_atom": 19.68, "magnetic_order": "none", "dimensions_of_bonding": 3, "is_polar": false, "nearest_neighbours_Å": {"Sc–C": 2.17, "Lu–C": 2.42, "Lu–Si": 2.9}, "neighbours": {"Lu": "1 C at 2.42 Å, 5 Si (1 at 2.90 and 4 at 3.10 Å) and 4 Sc at 3.25 Å", "Sc": "2 C at 2.17 Å (180° apart), 4 Si at 2.94 Å, 4 Sc at 3.07 Å and 4 Lu at 3.25 Å", "Si": "5 Lu (1 at 2.90 and 4 at 3.10 Å) and 4 Sc at 2.94 Å", "C": "4 Sc at 2.17 Å and 2 Lu at 2.42 Å [CSc₄Lu₂ octahedron]"}, "shortest_distances_of_other_pairs_Å": {"Lu–Lu": 3.94, "Si–Si": 3.95}, "lowest_mixture_of_other_formulas": [{"formula": "Sc3SiC", "space_group": "Pm-3m", "share_of_atoms": 0.33, "formation_energy_eV_per_atom": -0.78, "structure_is_by_analogy": true}, {"formula": "Lu15Si9C", "space_group": "P6_3mc", "share_of_atoms": 0.275, "formation_energy_eV_per_atom": -0.777, "structure_is_by_analogy": true}, {"formula": "LuSi", "space_group": "Cmcm", "share_of_atoms": 0.242, "formation_energy_eV_per_atom": -0.848, "structure_is_from": "the Materials Project"}, {"formula": "Sc4C3", "space_group": "I-43d", "share_of_atoms": 0.154, "formation_energy_eV_per_atom": -0.641, "structure_is_from": "the Materials Project"}], "energy_above_that_mixture_meV_per_atom": -52}, "notes_on_the_results": {"notes": ["The formation energy is relative to hcp Lu (ferromagnetic in r²SCAN, unlike the real metal; the moments lower that metal by about 25 meV per Lu atom), hcp Sc (ferromagnetic in r²SCAN, unlike the real metal; the moments lower that metal by about 40 meV per Sc atom), diamond Si and graphite.", "The relaxed crystal is itself among the listed phases, one built by analogy with a form of Y₂Sc₂Si₂C.", "No lower state came from starting with parallel spins.", "It has no gap, as the valence and conduction bands overlap, by at least 0.32 eV."]}, "run_times": {"relaxation_and_ground_state": ["The learned potential PET-MAD, first guess at the structure, which DFT may not use (7 atoms): 14 s on 4 vCPUs (AMD EPYC).", "r²SCAN single point, 5 runs (7 atoms): from 8 s (243 k-points, light settings) to 16 s (800 k-points) on 4 vCPUs (Intel Xeon), summing to 61 s.", "r²SCAN relaxation, 2 runs (7 atoms): 13 s (147 k-points, 5 steps) and 16 s (288 k-points, 4 steps) on 4 vCPUs (Intel Xeon).", "r²SCAN single point with band energies, 3 runs (7 atoms, 400 k-points): from 9 s (bands at 13 k-points) to 29 s (bands at 172 k-points) on 4 vCPUs (Intel Xeon), summing to 51 s.", "r²SCAN single point with band energies (7 atoms, 400 k-points, bands at 547 k-points): 10 s on 16 vCPUs (Intel Xeon).", "Together these used 13 vCPU-minutes."]}}